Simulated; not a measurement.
{"material": "amorphous Hf₀.₈Ge₀.₂O₂ on Si₃Ge", "family": "amorphous insulators on silicon, germanium and other cubic channels", "design": {"channel": "Si3Ge", "host": "Hf", "guest": "Ge", "share": 0.2, "nitrogen": 0}, "what": "one cell of amorphous Hf₀.₈Ge₀.₂O₂", "formula": "Hf28Ge7O70", "method": "Quenched from the melt with the learned potential PET-MAD, which also gave the vibrations, and relaxed with its cell in r²SCAN (our DFT code). The gap with vibrations is from one snapshot, so its difference from the gap at rest is noisy. A gap is at Γ. It passes over one filled level for every 20 anions, and up to as many empty ones that are spread over fewer than ten atoms. The optical permittivity is from r²SCAN in VASP.", "check_against_measurements": {"summary": "This method failed its check, against internal photoemission from one group on 12 channels and photoemission from seven groups on silicon. Between channels, a change in the insulator's conduction edge over the channel's valence edge was 0.68 eV off (root mean square), where 0.5 was allowed and predicting no change gives 0.70. A change of insulator was 0.69 eV off for electrons, against 0.64, and 0.87 for holes, against 0.92. Without silica, both were about twice as far off as predicting no change. Against internal photoemission, the conduction edges of insulators other than silica lay 0.5 eV too low on silicon, on average, and 0.5 eV too high on germanium. Barriers for holes were 0.7 eV too high on average, and Al₂O₃'s and HfO₂'s on silicon 0.9 to 2.3 eV too high. Nine of the alloy channels weren't compared, SiGe among them. The channel's gap, which the barrier for electrons subtracts, is unchecked, as are the density, the permittivity and the bonds.", "properties": {}}, "caveats": ["By our own rule, a cell is partly crystallised if its cations' strongest Bragg peak is over half a perfect crystal's. Glassy ones have 0.15 to 0.4 of it, and some lie between.", "The hybrid's gaps of these glasses can miss those of real films by about 2 eV either way. Silica's is 9.9 eV against a measured 8.9 (Afanas'ev and Stesmans, 2000)."], "quench_ps": 13.8, "partly_crystallised": false, "density_g_cm3": 7.626, "optical_permittivity_zz": 3.781, "gap_ev": {"r2scan": 4.113, "hse06": 5.222, "dielectric_dependent_pbe0": 6.121, "dielectric_dependent_pbe0_with_vibrations": 5.819}, "cations": {"Ge": {"anions_around": 4.286, "median_bond_angstrom": 1.773}, "Hf": {"anions_around": 6.214, "median_bond_angstrom": 2.098}}, "largest_force_left_ev_angstrom": 0.053, "structure_from_learned_potential": {"lattice_angstrom": [[11.348, 0.0, 0.0], [0.0, 11.348, 0.0], [0.0, 0.0, 11.348]], "sites_fractional": [["O", 0.6426, 0.4726, 0.0173], ["O", 0.068, 0.0924, 0.0686], ["O", 0.0899, 0.8399, 0.9958], ["O", 0.2952, 0.1147, 0.1192], ["O", 0.8797, 0.1934, 0.7855], ["O", 0.913, 0.5337, 0.0881], ["O", 0.3151, 0.8258, 0.513], ["Hf", 0.2917, 0.4749, 0.0749], ["Hf", 0.59, 0.4464, 0.1915], ["O", 0.2053, 0.5112, 0.6669], ["Hf", 0.6293, 0.4742, 0.6242], ["O", 0.3142, 0.2664, 0.7708], ["O", 0.8527, 0.5531, 0.3025], ["Hf", 0.2153, 0.4162, 0.8124], ["Hf", 0.1389, 0.218, 0.1701], ["O", 0.7333, 0.3364, 0.1878], ["Hf", 0.3745, 0.0131, 0.5135], ["O", 0.9373, 0.6869, 0.8757], ["O", 0.9904, 0.9266, 0.5009], ["O", 0.4953, 0.7529, 0.9986], ["Hf", 0.0071, 0.4729, 0.2421], ["Hf", 0.8092, 0.3983, 0.9938], ["Hf", 0.9134, 0.3349, 0.6766], ["O", 0.6264, 0.6228, 0.2008], ["O", 0.1073, 0.6261, 0.1939], ["O", 0.4714, 0.6035, 0.5473], ["Hf", 0.2452, 0.7084, 0.2799], ["O", 0.9628, 0.974, 0.2495], ["O", 0.3075, 0.8451, 0.1755], ["O", 0.0286, 0.4999, 0.4184], ["Ge", 0.9886, 0.8749, 0.3577], ["O", 0.7484, 0.9833, 0.5247], ["O", 0.8581, 0.4467, 0.8372], ["O", 0.5424, 0.371, 0.7624], ["Hf", 0.6018, 0.9757, 0.6604], ["O", 0.4492, 0.3809, 0.1054], ["Ge", 0.6587, 0.995, 0.1544], ["O", 0.6769, 0.8397, 0.1904], ["O", 0.6528, 0.9969, 0.9932], ["Ge", 0.6812, 0.0866, 0.4273], ["O", 0.2226, 0.3854, 0.4807], ["O", 0.1983, 0.0213, 0.5457], ["O", 0.2586, 0.5954, 0.4212], ["Hf", 0.0172, 0.1872, 0.9043], ["Hf", 0.1659, 0.909, 0.8483], ["Hf", 0.4674, 0.2259, 0.6717], ["Ge", 0.8242, 0.2193, 0.2386], ["O", 0.1615, 0.1683, 0.3305], ["O", 0.4937, 0.9502, 0.1313], ["O", 0.4798, 0.4432, 0.324], ["Hf", 0.1487, 0.8427, 0.5795], ["O", 0.4341, 0.7323, 0.3383], ["Hf", 0.8438, 0.6074, 0.7554], ["Hf", 0.497, 0.9077, 0.9296], ["O", 0.4288, 0.0417, 0.6849], ["O", 0.6147, 0.0534, 0.2918], ["O", 0.7234, 0.5629, 0.501], ["O", 0.5504, 0.8605, 0.7789], ["O", 0.9378, 0.2857, 0.0244], ["O", 0.6209, 0.1372, 0.7428], ["O", 0.901, 0.0334, 0.9338], ["O", 0.1315, 0.8197, 0.3572], ["Hf", 0.8758, 0.9064, 0.6385], ["Ge", 0.1456, 0.5349, 0.5228], ["O", 0.9034, 0.7759, 0.1046], ["O", 0.7891, 0.19, 0.3869], ["O", 0.4957, 0.3654, 0.5546], ["O", 0.6752, 0.5867, 0.7496], ["O", 0.6973, 0.265, 0.945], ["O", 0.5584, 0.1118, 0.518], ["Ge", 0.3536, 0.9935, 0.1953], ["Hf", 0.9622, 0.9511, 0.0733], ["O", 0.0314, 0.9039, 0.721], ["O", 0.1534, 0.0856, 0.8374], ["O", 0.3443, 0.193, 0.535], ["O", 0.1575, 0.5393, 0.9591], ["O", 0.4714, 0.1877, 0.9325], ["O", 0.0638, 0.3294, 0.7979], ["Hf", 0.8851, 0.6109, 0.4798], ["O", 0.0743, 0.6794, 0.5453], ["O", 0.1984, 0.2799, 0.99], ["Hf", 0.3867, 0.4609, 0.4612], ["O", 0.9327, 0.5139, 0.6295], ["Hf", 0.4994, 0.7532, 0.1689], ["O", 0.9658, 0.2886, 0.2462], ["O", 0.8478, 0.7377, 0.6203], ["O", 0.2346, 0.8109, 0.7307], ["O", 0.3283, 0.9656, 0.9227], ["O", 0.0176, 0.2537, 0.5641], ["Hf", 0.5287, 0.3556, 0.9324], ["Hf", 0.1699, 0.2043, 0.4978], ["Hf", 0.0313, 0.6589, 0.0144], ["Hf", 0.3043, 0.1509, 0.9241], ["O", 0.8747, 0.7656, 0.3609], ["Ge", 0.448, 0.7463, 0.4932], ["O", 0.3558, 0.6169, 0.1555], ["O", 0.5297, 0.8733, 0.5234], ["O", 0.7498, 0.3507, 0.6217], ["O", 0.3648, 0.4525, 0.9132], ["O", 0.7958, 0.0904, 0.148], ["Hf", 0.7427, 0.1097, 0.8687], ["O", 0.1693, 0.3972, 0.1898], ["Hf", 0.7949, 0.6958, 0.2125], ["O", 0.7598, 0.9594, 0.7563], ["O", 0.3728, 0.0206, 0.3403]]}, "structure_after_r2scan": {"lattice_angstrom": [[11.38, 0.063, 0.055], [0.063, 10.806, 0.058], [0.055, 0.058, 11.733]], "sites_fractional": [["O", 0.6242, 0.4747, 0.0173], ["O", 0.0699, 0.0998, 0.0609], ["O", 0.0858, 0.8424, 0.9959], ["O", 0.2904, 0.1147, 0.1257], ["O", 0.8803, 0.195, 0.7896], ["O", 0.8938, 0.5457, 0.1001], ["O", 0.3202, 0.8204, 0.5167], ["Hf", 0.2801, 0.4655, 0.0676], ["Hf", 0.5668, 0.4332, 0.1869], ["O", 0.212, 0.5155, 0.6605], ["Hf", 0.6292, 0.485, 0.6252], ["O", 0.3129, 0.2689, 0.7748], ["O", 0.8515, 0.5455, 0.3128], ["Hf", 0.2149, 0.4295, 0.8088], ["Hf", 0.1347, 0.2055, 0.1848], ["O", 0.719, 0.3309, 0.1805], ["Hf", 0.386, 0.0133, 0.509], ["O", 0.9297, 0.6949, 0.8801], ["O", 0.0054, 0.9337, 0.4938], ["O", 0.4997, 0.7572, 0.0025], ["Hf", 0.0058, 0.4742, 0.2469], ["Hf", 0.7955, 0.4091, 0.9903], ["Hf", 0.9134, 0.3377, 0.6796], ["O", 0.6251, 0.6092, 0.2062], ["O", 0.1115, 0.6183, 0.1843], ["O", 0.4723, 0.5831, 0.5373], ["Hf", 0.2515, 0.6947, 0.2759], ["O", 0.9887, 0.9901, 0.2485], ["O", 0.3151, 0.8387, 0.1752], ["O", 0.0335, 0.5069, 0.414], ["Ge", 0.001, 0.8805, 0.3542], ["O", 0.7537, 0.9872, 0.5215], ["O", 0.8506, 0.4552, 0.8383], ["O", 0.5365, 0.381, 0.7643], ["Hf", 0.6065, 0.9678, 0.6586], ["O", 0.4352, 0.3605, 0.0956], ["Ge", 0.6582, 0.9944, 0.1541], ["O", 0.6751, 0.8331, 0.1876], ["O", 0.6569, 0.9998, 0.997], ["Ge", 0.6803, 0.0866, 0.4236], ["O", 0.2074, 0.3789, 0.4869], ["O", 0.2121, 0.0235, 0.5567], ["O", 0.2708, 0.582, 0.4173], ["Hf", 0.0128, 0.199, 0.9094], ["Hf", 0.162, 0.9076, 0.8506], ["Hf", 0.4671, 0.2273, 0.6785], ["Ge", 0.8176, 0.22, 0.2379], ["O", 0.1537, 0.1602, 0.3422], ["O", 0.4953, 0.9599, 0.1324], ["O", 0.4686, 0.4033, 0.3234], ["Hf", 0.159, 0.8432, 0.5907], ["O", 0.4367, 0.7335, 0.3354], ["Hf", 0.8448, 0.6218, 0.7524], ["Hf", 0.4965, 0.9202, 0.9347], ["O", 0.4317, 0.0377, 0.6754], ["O", 0.6184, 0.0523, 0.2911], ["O", 0.7265, 0.5757, 0.5063], ["O", 0.5563, 0.8703, 0.7914], ["O", 0.9279, 0.299, 0.0232], ["O", 0.6217, 0.1372, 0.7364], ["O", 0.8976, 0.0383, 0.9395], ["O", 0.1386, 0.8112, 0.3437], ["Hf", 0.8885, 0.9273, 0.6292], ["Ge", 0.1528, 0.5369, 0.5176], ["O", 0.9035, 0.7835, 0.1139], ["O", 0.7838, 0.1985, 0.3829], ["O", 0.5159, 0.3543, 0.558], ["O", 0.6774, 0.6053, 0.7436], ["O", 0.6929, 0.2672, 0.9369], ["O", 0.5581, 0.106, 0.5127], ["Ge", 0.3567, 0.9931, 0.2011], ["Hf", 0.9575, 0.9603, 0.0799], ["O", 0.0383, 0.9166, 0.7175], ["O", 0.1509, 0.0931, 0.8422], ["O", 0.3477, 0.2113, 0.5288], ["O", 0.1515, 0.5467, 0.9559], ["O", 0.469, 0.1701, 0.9226], ["O", 0.063, 0.3413, 0.7982], ["Hf", 0.888, 0.6178, 0.4807], ["O", 0.0815, 0.6846, 0.5413], ["O", 0.1969, 0.2937, 0.991], ["Hf", 0.3864, 0.418, 0.4648], ["O", 0.9361, 0.5209, 0.6311], ["Hf", 0.5012, 0.7465, 0.1665], ["O", 0.9599, 0.2849, 0.2412], ["O", 0.8593, 0.7519, 0.6151], ["O", 0.2338, 0.802, 0.7384], ["O", 0.3212, 0.9617, 0.9243], ["O", 0.0081, 0.2359, 0.5726], ["Hf", 0.5216, 0.3549, 0.9288], ["Hf", 0.1615, 0.197, 0.5035], ["Hf", 0.0218, 0.6643, 0.0153], ["Hf", 0.2966, 0.1543, 0.9286], ["O", 0.8835, 0.7709, 0.354], ["Ge", 0.4494, 0.7333, 0.4853], ["O", 0.3663, 0.5992, 0.1567], ["O", 0.5347, 0.8605, 0.5257], ["O", 0.7521, 0.3558, 0.6286], ["O", 0.3609, 0.4599, 0.9124], ["O", 0.8011, 0.0809, 0.154], ["Hf", 0.7425, 0.1047, 0.8631], ["O", 0.1675, 0.3866, 0.1957], ["Hf", 0.7957, 0.6847, 0.2129], ["O", 0.7676, 0.958, 0.7482], ["O", 0.3725, 0.0217, 0.3414]]}, "run_times": ["r²SCAN and HSE06 on the channel's crystal in our DFT code (8 atoms): 120 s on 16 vCPUs (Intel Xeon).", "melt, quench and vibrations of the glass with PET-MAD, 6 runs (105 atoms): 1,122 to 1,193 s each on 4 vCPUs (Intel Xeon).", "r²SCAN relaxation of the glass in our DFT code, 6 runs (105 atoms): 299 to 1,637 s each on 16 vCPUs (Intel Xeon).", "levels of the glass in our DFT code, once with HSE06 and twice with dielectric-dependent PBE0, 6 runs (105 atoms): 559 to 3,301 s each on 16 vCPUs (Intel Xeon).", "melt and quench of the insulator on the channel with PET-MAD, 10 runs (224 atoms): 537 to 1,112 s each on 16 vCPUs (AMD EPYC, Intel Xeon).", "r²SCAN relaxation of the stack in our DFT code, 10 runs (224 atoms): 245 to 516 s each on 16 vCPUs (AMD EPYC, Intel Xeon)."]}